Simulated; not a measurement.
{"formula": "Y5Al2Bi", "space_group": "I4/mcm", "property": "orbital make-up of the electronic states", "method": {"name": "r²SCAN, with Löwdin's projections of the states", "program": "our DFT code", "known_error": "In our tests on 61 crystals, our DFT code and VASP agreed within 0.05 eV on a centre and 1 point on a share nine times in ten, but another choice of orbitals often changes a share by 10 to 60% of itself, and typically moves a centre by 0.1 eV, or by 0.3 for an early metal's d and 0.7 for a metal's p."}, "notes": ["Our DFT code projects the states on free atoms' orbitals, made orthogonal by Löwdin's method, and our own script averages over energy, so counts and shares are approximate.", "A shell's centre is the mean energy of the middle 80% of its filled states, over all its element's atoms, and its marks are the means around their 10% and 90% points. Its count includes its share of the bonds, so a formally empty shell has one too.", "Energies are from the Fermi level, and states are counted down to −17 eV. A shell may have gaps between its marks, so its centre is a mean and needn't be a level. Weight in a distant band can pull a mark far out, and the centre too.", "Densities of states are of both spins, and are converged to about 5%, except beside narrow peaks and in dips. Those at the Fermi level are averaged over about 0.1 eV, so beside a steep edge they take in its tail.", "The rest of the states lies in shells that aren't named, such as most elements' outer s, or in no orbital, as between the atoms. Most metals' empty p shells aren't projected on, so their neighbours' counts and shares take in part of that weight.", "The d shell of Y is wide enough to take in part of the neighbours' states, so its weight in the filled states and at the Fermi level can be too high.", "These states are calculated without spin–orbit coupling, which would split Bi 6p."], "structure": {"cell": {"a": 8.25, "c": 13.004}, "sites": [["Y", "4c", 0, 0, 0], ["Y", "16l", 0.1566, 0.6566, 0.1441], ["Al", "8h", 0.3601, 0.8601, 0], ["Bi", "4a", 0, 0, 0.25]], "relaxed_in": "r²SCAN", "starting_structure": "a calculated one from the Alexandria database"}, "values": {"filled_shells": {"Y 4d": {"electrons_per_atom": 2.0, "centre_eV": -1.62, "lower_mark_eV": -4.4, "upper_mark_eV": -0.2}, "Al 3p": {"electrons_per_atom": 2.4, "centre_eV": -1.64, "lower_mark_eV": -3.8, "upper_mark_eV": -0.6}, "Bi 6s": {"electrons_per_atom": 1.6, "centre_eV": -11.49, "lower_mark_eV": -11.6, "upper_mark_eV": -10.7}, "Bi 6p": {"electrons_per_atom": 3.8, "centre_eV": -3.11, "lower_mark_eV": -4.1, "upper_mark_eV": -1.5}}, "states_at_the_fermi_level_per_eV_per_atom": 0.72, "mean_states_per_eV_per_atom_in_ranges_from_the_fermi_level": {"−1.5 to 0 eV": 0.82, "−0.3 to 0 eV": 0.74, "0 to 0.3 eV": 0.94, "0 to 1.5 eV": 0.87}, "shares_at_the_fermi_level_percent": {"Y 4d": 78, "Al 3p": 10, "Bi 6p": 1, "the rest": 11}, "states_at_the_fermi_level_per_eV_per_atom_of_its_element": {"Y 4d": 0.91, "Al 3p": 0.29, "Bi 6s": 0.012, "Bi 6p": 0.058}}, "ground_state": {"method": "r²SCAN", "program": "our DFT code", "energy_above_hull_meV_per_atom": 4, "magnetic_order": "none"}, "notes_on_the_results": {"notes": ["Within 1.5 eV of the Fermi level the density of states, per eV and atom and averaged over about 0.1 eV, is highest (1.50) at −1.05 eV. It stays above half of that from −1.38 to −0.88 eV. Within 1.5 eV of the Fermi level it is lowest (0.37) at −0.60 eV."]}, "run_times": {"this_property": ["Our DFT code, r²SCAN single point with density of states (16 atoms, 6×6×6 k-mesh, 10×10×10 k-mesh for the density of states): 35 s on 16 vCPUs (AMD EPYC)."]}}